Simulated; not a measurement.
{"formula": "Cr2Ir", "space_group": "Fd-3m", "property": "electric field gradients and quadrupole couplings", "method": {"name": "r²SCAN", "program": "dft", "known_error": "In our tests on 74 crystals, 83 quadrupole couplings of various elements lay typically 10% from the measured ones, and within 25% four times in five, though small ones can be far off."}, "notes": ["The gradients are for atoms at rest. Vzz is the tensor's principal value of largest size. A coupling is the size of eQVzz/h, for the isotope's tabulated quadrupole moment Q (Stone, IAEA, INDC(NDS)-0833, 2021).", "Spin–orbit coupling is left out, which can move the gradients at and beside Ir. In our tests it moved some heavy elements' by next to nothing, and Bi's in Bi₂Se₃ by over half.", "The remaining notes are on the crystal's structure and ground state.", "r²SCAN puts the magnetic metals Cr, Fe and Co too low in energy beside many of their compounds, so one that has been made can seem unstable, most of all where that element is among its competing phases."], "structure": {"origin_choice": 2, "cell": {"a": 6.631}, "sites": [["Cr", "16c", 0, 0, 0], ["Ir", "8b", 0.375, 0.375, 0.375]], "relaxed_in": "r²SCAN", "starting_structure": "a calculated one from the Open Quantum Materials Database"}, "values": {"sites": {"Cr": {"Vzz_1e21_V_per_m2": -6.43, "asymmetry": 0.0, "Vzz_axis": "along ⟨111⟩", "isotope": "53Cr", "quadrupole_coupling_size_MHz": 23.3, "highest_NQR_line_MHz": 11.7}, "Ir": {"Vzz_1e21_V_per_m2": 0.0}}}, "ground_state": {"method": "r²SCAN", "program": "dft", "energy_above_hull_meV_per_atom": 212, "magnetic_order": "none"}, "notes_on_the_results": {"notes": ["Among the atoms of Cr, Vzz lies along 4 different directions.", "By Löwdin's projections, Cr's d orbitals hold 5.24 electrons, and dxy + dx²−y² − (dxz + dyz)/2 − dz² is −0.35, with z along the axis of Vzz. These counts move charge from anions to cations, so they compare only between sites with like neighbours, and to about 0.03 electron. A positive imbalance makes Vzz more positive, but uneven p orbitals, which aren't counted, often outweigh it."]}, "run_times": {"this_property": ["r²SCAN single point with electric field gradients, 2 runs (6 atoms): 11 s (14×14×14 k-mesh) and 14 s (5,488 k-points) on 4 vCPUs (AMD EPYC).", "r²SCAN single point (6 atoms, 11×11×11 k-mesh): 8 s on 4 vCPUs (AMD EPYC).", "Together these used 2.2 vCPU-minutes."]}}